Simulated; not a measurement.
{"formula": "PdCu9Au2", "space_group": "P4/mmm", "property": "optical response and colour of a metal", "method": {"name": "r²SCAN", "program": "dft", "known_error": "In our tests on 21 metals, its reflectance near 633 nm missed the measured one by 4 percentage points in the median, but by 19 to 28 in copper, TiN and AuAl₂, and in an earlier test by 38 in VN."}, "notes": ["The spectrum is that of independent particles, without local fields or spin–orbit coupling. The free electrons' damping isn't calculated, but taken as 0.1 eV. The transitions between bands are smeared by 0.1 eV, and their lifetimes, which would smooth peaks and dips, are left out.", "A reflectance is a flat surface's at normal incidence, and the colour is that of its mirror reflection in daylight. They and ε are means over polarisations. The film is free-standing and has that mean ε, and the sunlight is AM1.5G. The sphere is far smaller than the wavelength, and a value for a range is a mean over photon energy.", "r²SCAN puts the filled d bands of Cu too high, so any transitions from them begin too low, in a true metal by some tenths of an eV.", "The lowest plasmon is taken as the first energy at which ε₁ rises through zero with an ε₂ under 2, or under 5 if that zero is sharp."], "values": {"unscreened_plasma_energy_of_free_electrons_eV": 6.44, "least_unscreened_plasma_energy_over_polarisations_eV": 6.24, "polarisation_of_plasmon_and_onset": "none, as they are those of the mean ε", "lowest_plasmon_eV": null, "interband_onset_eV": null, "reflectance_percent": {"450 nm": 56, "550 nm": 65, "633 nm": 71, "650 nm": 72}, "permittivity_at_633_nm": {"ε1": -12, "ε2": 12}, "interband_ε2": {"0.5 eV": 138, "0.75 eV": 81, "1 eV": 29, "1.25 eV": 14, "1.5 eV": 11, "2 eV": 11, "3 eV": 8.1, "5 eV": 5.3}, "plasmonic_quality_−ε1/ε2_at_633_nm": 1.0, "colour_CIELAB": {"L*": 85, "a*": 1, "b*": 8, "C*": 8}, "sunlight_absorbed_by_an_opaque_piece_percent": 25, "daylight_through_a_10_nm_film_percent": 34, "width_of_hyperbolic_range_eV": 0.0, "absorption_of_a_small_sphere_in_water_um2_per_um3": {"400 to 700 nm": 24, "700 to 1350 nm": 2.8}, "mean_interband_ε2_from_800_to_2500_nm": 50}, "structure": {"cell": {"a": 3.715, "c": 11.125}, "sites": [["Pd", "1a", 0, 0, 0], ["Cu", "1c", 0.5, 0.5, 0], ["Cu", "2e", 0, 0.5, 0.5], ["Cu", "2h", 0.5, 0.5, 0.3303], ["Cu", "4i", 0, 0.5, 0.1622], ["Au", "2g", 0, 0, 0.3311]], "relaxed_in": "r²SCAN", "starting_structure": "a calculated one from the Alexandria database"}, "ground_state": {"method": "r²SCAN", "program": "dft", "energy_above_hull_meV_per_atom": 0, "magnetic_order": "none"}, "notes_on_the_results": {"notes": ["The free electrons' plasma energy is 6.44 eV (6.5 across c and 6.2 along c). The mean ε₁ first rises through zero at 8.87 eV, but with an ε₂ of 2.5 that is too damped to count as a plasmon. With such a loss a zero counts only if its width is under a fifth of its energy, and this one's width is more than that energy. The mean ε has no plasmon up to 24 eV.", "Up to 8 eV, the mean ε₂ of the transitions between bands has a local peak of 141 at 0.5 eV. It is already over 1 at 0.3 eV, the lowest energy that is looked at, so no onset is given.", "The absorption of a small sphere of it in water has no strong, clear peak between 0.5 and 5 eV, but rises to 84 μm² per μm³ by 5 eV. The sphere's plasmon needs ε₁ near −3.5 and a small ε₂."]}, "run_times": {"this_property": ["r²SCAN single point with independent-particle optics (12 atoms, 384 k-points, 192-point k-mesh for the optics, 172 bands, k·p interpolation between the k-points): 1.9 min on 4 vCPUs (AMD EPYC)."]}}